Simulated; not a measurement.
{"formula": "Ag5SbS4", "space_group": "Cmc2_1", "property": "point defect", "of": {"defect": "interstitial H"}, "method": {"name": "r²SCAN supercell at one k-point, searched from several starting structures in PBEsol, corrected for its size, and set against HSE06's band edges", "program": "VASP 6.6.1, with our DFT code for the band edges and the permittivity, and pydefect 0.10.1 for the correction", "known_error": "Hydrogen's levels were 0.07 eV from measured ones on average in eight semiconductors; formation energies were 0.5 eV off for Schottky and Frenkel pairs, nearly all in halides, and a like calculation of neutral oxygen vacancies was 0.8 eV off."}, "notes": ["H₂ is taken as no richer than at 1000 K and 1 bar, and all else is at 0 K. Steam and hydrogen's other gaseous compounds are counted only as solids at 0 K, so in a crystal that hydrogen reduces easily the true formation energy is higher.", "Only its likeliest places were calculated, so a lower one may have been missed. Only the nearest neighbours are listed, so longer bonds may be left out.", "The remaining notes are on the crystal's structure and ground state.", "r²SCAN puts Cu's and Ag's filled d levels too high, so such a compound's gap is typically 0.6 to 1.1 eV too narrow, and can close."], "caution": "Some of these results are doubtful; see the notes after them.", "structure": {"cell": {"a": 7.79, "b": 12.387, "c": 8.811}, "sites": [["Ag", "4a", 0, 0.1426, 0], ["Ag", "8b", 0.1927, 0.0592, 0.3485], ["Ag", "8b", 0.1845, 0.3776, 0.161], ["Sb", "4a", 0, 0.3267, 0.5645], ["S", "4a", 0, 0.0254, 0.6522], ["S", "4a", 0, 0.4843, 0.9713], ["S", "8b", 0.2318, 0.2659, 0.3974]], "relaxed_in": "r²SCAN", "starting_structure": "a measured one from the Crystallography Open Database"}, "values": {"host_band_gap_eV": 1.56, "stable_charges": [1, -1], "transition_levels": [{"charges": "+1/-1", "above_valence_band_eV": 1.24, "below_conduction_band_eV": 0.32}], "formation_energy_with_fermi_level_at_valence_band_top_eV": {"+1": 0.19, "-1": 2.67}, "formation_energy_with_fermi_level_in_mid_gap_eV": 0.97, "growth_for_these_energies": {"favours_the_defect": "most", "chemical_potentials_from_elements_at_0_K_eV": {"H": -0.71}, "in_equilibrium_with": ["H₂ gas at 1000 K and 1 bar"]}}, "ground_state": {"method": "r²SCAN", "program": "our DFT code", "energy_above_hull_meV_per_atom": 8, "magnetic_order": "none"}, "notes_on_the_results": {"notes": ["Charges from +1 to −1 were calculated, in a supercell of 60 atoms whose images lie 11.5 Å apart. There, at one mean-value k-point, away from Γ, VASP relaxed twelve defect structures with PBEsol, and then, with r²SCAN, the best at each charge that the defect held. A relaxation stops, often at its first step in the second functional, once it is predicted to gain under 4 meV more in the first or 8 meV in the second, and that gain is counted. One that runs out of steps may have up to 50 meV left. The size correction (after Kumagai and Oba) uses a static permittivity taken as 15.2 to 19.0 by axis. In our DFT code's perturbation theory with r²SCAN a polar vibration is too near zero in frequency to fix the permittivity, and that vibration is taken as real and very soft.", "Aligned by the mean electrostatic potential, HSE06's valence-band top lies 0.45 eV below r²SCAN's, and its conduction-band bottom 0.11 eV above r²SCAN's, whose gap is 1.00 eV with the supercell's settings. These values leave out spin–orbit coupling, which narrows the ground state's gap by 0.03 eV. Unless it is said below, a deep level stays put while those edges move, so its depth changes by that edge's shift.", "The level (+1/−1) takes more than one electron at once (negative U), and there the charge 0 lies 0.30 eV higher by a hydrogen-like estimate.", "At a charge of +1, it has 1 S at 1.33 Å. At a charge of −1, it has 3 Ag at 1.83 Å, and one Ag atom has moved 0.7 Å towards it.", "At a charge of +1, 0 and −1 at least one starting structure didn't settle, or rearranged the whole cell, and is left out."]}, "run_times": {"this_property": ["Our DFT code, r²SCAN single point (20 atoms, 36 k-points): 21 s on 4 vCPUs (AMD EPYC).", "Our DFT code, HSE06 single point with band energies (20 atoms, 45 k-points, bands at 1 k-point): 5.5 min on 16 vCPUs (AMD EPYC).", "Our DFT code, r²SCAN single point with band energies (20 atoms, 48 k-points, bands at 4 k-points): 32 s on 4 vCPUs (AMD EPYC).", "Our DFT code, r²SCAN DFPT Γ-point phonons, permittivity and Born charges with their ground state (20 atoms, 60 k-points, further k-points of its own for the field's response): 5.0 min on 16 vCPUs (AMD EPYC).", "Our DFT code, r²SCAN DFPT Γ-point phonons with their ground state (20 atoms, 240 k-points): 7.7 min on 16 vCPUs (AMD EPYC).", "pydefect, finite-size charge corrections, 12 runs: 2 s each on 4 vCPUs, summing to 24 s.", "Its runs, timed or not, include those on the perfect crystal, and any on an element, but not those behind its hull of competing phases."]}}